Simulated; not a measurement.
{"formula": "Ca11Al14O32", "space_group": "C2", "property": "point defect", "of": {"defect": "Al on Ca's site", "site": ["Ca", "4c", 0.1338, 0.3558, 0.3882]}, "method": {"name": "HSE06 supercell at one k-point, with the atoms held where r²SCAN left them after a search in PBEsol, and corrected for its size", "program": "VASP 6.6.1, with our DFT code for the band gap and the permittivities, and pydefect 0.10.1 for the correction", "known_error": "This sort of defect wasn't checked systematically, but donors' levels deeper than 0.1 eV were 0.3 eV from measured ones on average, and anion vacancies' 0.5 eV."}, "notes": ["Charges from +1 to −1 were calculated, in a supercell of 57 atoms whose images lie 10.4 Å apart. There, at one mean-value k-point, away from Γ, VASP relaxed eleven defect structures with PBEsol, and then, with r²SCAN, the best at each charge that the defect held. A relaxation stops, often at its first step in the second functional, once it is predicted to gain under 4 meV more in the first or 8 meV in the second, and that gain is counted. One that runs out of steps may have up to 50 meV left. The size correction (after Kumagai and Oba) uses a static permittivity of 5.8 to 6.3 by axis. Of three sites it is on the one that is lowest at a charge of +1, by 0.47 and 0.96 eV in PBEsol. Its other charges were started only there, and on another site its levels may differ. Of the seven sites that Ca has, only three were calculated.", "The remaining notes are on the crystal's structure and ground state.", "The gap in r²SCAN is typically 20 to 30% too narrow, by our tests."], "caution": "Some of these results are doubtful; see the notes after them.", "structure": {"cell": {"a": 16.972, "b": 11.986, "c": 11.945, "beta": 134.74}, "sites": [["Ca", "2a", 0, 0, 0], ["Ca", "2a", 0, 0.4742, 0], ["Ca", "2b", 0, 0.7275, 0.5], ["Ca", "4c", 0.1124, 0.8637, 0.8609], ["Ca", "4c", 0.1338, 0.3558, 0.3882], ["Ca", "4c", 0.2477, 0.1111, 0.6321], ["Ca", "4c", 0.2499, 0.6098, 0.8871], ["Al", "2a", 0, 0.7359, 0], ["Al", "2b", 0, 0.9886, 0.5], ["Al", "4c", 0.017, 0.5936, 0.2498], ["Al", "4c", 0.0176, 0.1269, 0.2868], ["Al", "4c", 0.1255, 0.3592, 0.8735], ["Al", "4c", 0.2263, 0.8772, 0.2124], ["Al", "4c", 0.2325, 0.8434, 0.7496], ["Al", "4c", 0.2492, 0.6098, 0.6251], ["O", "4c", 0.0325, 0.2602, 0.7382], ["O", "4c", 0.0434, 0.4652, 0.8492], ["O", "4c", 0.0556, 0.6449, 0.1548], ["O", "4c", 0.0622, 0.0582, 0.4525], ["O", "4c", 0.0644, 0.6787, 0.748], ["O", "4c", 0.0683, 0.0458, 0.8844], ["O", "4c", 0.0948, 0.8274, 0.034], ["O", "4c", 0.1008, 0.8968, 0.6555], ["O", "4c", 0.1475, 0.5534, 0.436], ["O", "4c", 0.1497, 0.1633, 0.3613], ["O", "4c", 0.1805, 0.4235, 0.2456], ["O", "4c", 0.1918, 0.0145, 0.2232], ["O", "4c", 0.1926, 0.7106, 0.6571], ["O", "4c", 0.2148, 0.4128, 0.8607], ["O", "4c", 0.2174, 0.3052, 0.0659], ["O", "4c", 0.2189, 0.2957, 0.6302]], "relaxed_in": "r²SCAN", "starting_structure": "a calculated one from the Materials Project"}, "values": {"host_band_gap_eV": 4.9, "stable_charges": [1, 0], "further_charges_may_be_stable": true, "transition_levels": [{"charges": "+1/0", "above_valence_band_eV": null, "below_conduction_band_eV": null}]}, "ground_state": {"method": "r²SCAN", "program": "our DFT code", "energy_above_hull_meV_per_atom": 14, "magnetic_order": "none"}, "notes_on_the_results": {"notes": ["VASP then ran HSE06 on three of the defect's structures and on the perfect cell, with the atoms held. Those are the states that were stable in r²SCAN or might become so, and the hybrid hasn't tested any other charge. The valence-band top is the perfect cell's highest level, moved by r²SCAN's step from its k-point to the true top, and the gap of 4.9 eV is HSE06's by our DFT code.", "As the Fermi level rises through the gap, the defect's charge goes from +1 to 0. (+1/0) isn't settled: at a charge of 0, the study in r²SCAN, with self-interaction taken out, traps its electron, and the hybrid binds it less than that study does, and by under 0.6 eV if at all, on a structure from that study. It isn't known whether the defect can turn negative.", "Counting from the valence-band top, the study from r²SCAN's energies, in the same gap, has (+1/0) at 4.17 eV. That study's energy at a charge of 0 isn't plain r²SCAN's, whose self-interaction tends to spread a carrier. The trapped electron's energy is taken from its orbital, as calculated in the same structure without that carrier. Not all of that study's levels are settled.", "At a charge of +1, it has 5 O at 1.81 to 2.31 Å, where Ca had 6 O at 2.26 to 2.61 Å (of which 1 O is now 3.34 Å away).", "With self-interaction taken out, the study in r²SCAN traps an electron 0.72 eV from the conduction-band bottom, at a charge of 0. Methods can differ by half an eV or more on such a carrier, even on one structure.", "These further numbers aren't settled. A state at a charge of 0 isn't counted, since a carrier is bound less than in r²SCAN with its self-interaction taken out. If it is counted, then by HSE06's own states, at +1 and 0, (+1/0) lies 0.32 eV below the conduction-band bottom.", "Places off the site weren't searched at a charge of +1, and so small an ion may lie lower at one. Only the nearest neighbours are listed, so longer bonds may be left out.", "No starting structure put a second electron into the first one's distortion, so a state with two may lie lower than any here, which would deepen its level or add one.", "HSE06 often makes so wide a gap too narrow, by a few tenths of an eV or, in the widest, by over 2 eV, so levels may lie further from one edge or both than is given, and one just inside the true gap may be missed."]}, "run_times": {"this_property": ["Our DFT code, r²SCAN single point (57 atoms, 16 k-points): 16 s on 16 vCPUs (AMD EPYC).", "Our DFT code, HSE06 single point (57 atoms, 2×2×2 k-mesh): 3.5 min on 32 vCPUs (AMD EPYC).", "Our DFT code, r²SCAN single point with band energies (57 atoms, 3×3×3 k-mesh, bands at 4 k-points): 28 s on 16 vCPUs (AMD EPYC).", "Our DFT code, r²SCAN DFPT Γ-point phonons, permittivity and Born charges with their ground state (57 atoms, 16 k-points, further k-points of its own for the field's response): 6.4 min on 16 vCPUs (AMD EPYC).", "pydefect, finite-size charge corrections, 14 runs: 1 to 4 s each on 4 vCPUs (AMD EPYC), summing to 28 s.", "Its runs, timed or not, include those on the perfect crystal, and the semilocal search for the defect's structures."]}}